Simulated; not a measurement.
{"formula": "OsSe2", "space_group": "Pa-3", "property": "relaxed structure and ground state", "method": {"name": "SCAN", "program": "VASP 6.6.1", "in_general": "The crystal is relaxed with density functional theory in VASP, a plane-wave PAW code, using SCAN, a meta-GGA functional, with spin. DFT starts from a learned potential's guess (PET-MAD or PET-OMat) where that lies near the starting structure, and from the starting structure too where the guess goes far. A few collinear magnetic orders are tried wherever a moment survives, and the relaxation keeps the starting symmetry unless such an order lowers it. All this is at 0 K, for perfectly ordered crystals, without zero-point energy, spin–orbit coupling, a Hubbard U or long-range dispersion forces. VASP gives the energies, forces and stresses, and our own optimiser moves the atoms and the cell, with the stress corrected for the finite cutoff."}, "values": {"volume_Å3_per_atom": 17.44, "density_g_per_cm3": 11.05, "formation_energy_eV_per_atom": -0.202, "band_gap_eV": 0.11, "least_direct_gap_eV": 0.37, "magnetic_order": "none"}, "structure": {"cell": {"a": 5.937}, "sites": [["Os", "4a", 0, 0, 0], ["Se", "8c", 0.3789, 0.3789, 0.3789]], "relaxed_in": "SCAN", "starting_structure": "a measured one from the Crystallography Open Database", "before_relaxation": {"space_group": "Pa-3", "cell": {"a": 5.946}, "sites": [["Os", "4a", 0, 0, 0], ["Se", "8c", 0.382, 0.382, 0.382]]}}, "measured": ["Measured at an unlisted temperature: a = 5.946 Å (Stassen and Heyding, Canadian Journal of Chemistry, 1968; COD 9012407). The relaxed volume is 0.5% smaller. In the measured cell, the relaxed fractional coordinates put every atom within 0.04 Å of its measured place."], "notes_on_the_results": {"notes": ["Relaxed OsSe₂: space group Pa-3, 12 atoms in the primitive cell, 17.44 Å³ per atom, 11.05 g/cm³", "Neighbours: Os has 6 Se at 2.47 Å [OsSe₆ octahedron, angles 85 to 95°]. Se has 3 Os at 2.47 Å and 1 Se at 2.49 Å.", "Formation energy: −0.202 eV per atom, from hcp Os (space group P6_3/mmc) and trigonal Se (space group P3_121).", "Magnetism: no moments survive from a start with parallel spins.", "Band gap (SCAN): 0.11 eV, indirect, from a point near k = (0.41, 0, 0) to Γ. The least direct gap is 0.37 eV, at Γ. Here k is in the reciprocal axes of the conventional cell."]}, "run_times": {"this_calculation": ["VASP, SCAN single point, 3 runs (12 atoms): from 94 s (3×3×3 k-mesh, spin-polarised, light settings) to 2.1 min (128 k-points) on 4 vCPUs (AMD EPYC), summing to 5.3 min.", "The learned potential PET-OMat, finite-difference Hessian to precondition DFT's relaxation (12 atoms): 9 s on 4 vCPUs (AMD EPYC).", "VASP, SCAN relaxation (12 atoms, 54 k-points, 3 steps): 3.7 min on 4 vCPUs (AMD EPYC).", "VASP, SCAN single point with band energies (12 atoms, 108 k-points, bands at 81 k-points): 10 min on 4 vCPUs (AMD EPYC).", "Together these used 78 vCPU-minutes."]}}